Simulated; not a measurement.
{"material": "amorphous Ti₀.₇Ga₀.₃O₁.₈₅ on monolayer MoTe₂", "family": "amorphous insulators on monolayer channels", "design": {"channel": "MoTe2", "host": "Ti", "guest": "Ga", "share": 0.3, "nitrogen": 0}, "what": "one periodic stack of amorphous Ti₀.₇Ga₀.₃O₁.₈₅ and monolayer MoTe₂, with two interfaces", "formula": "Ga16Mo12Ti37H8O102Te24", "method": "A stack is periodic, with one perfect trigonal prismatic sheet of 12 formula units between the two faces of a film of the insulator. The film was melted and quenched alone by the learned potential PET-MAD, with every mass set to 25 u, and four hydrogens on each face, which extra anions balance (two H₂O in an oxide). Restraints kept it within 21 Å, the anions apart, and each hydrogen on an anion near its face. That potential, with D3's dispersion, laid the sheet on the film and set the stack's height. Then r²SCAN+rVV10 relaxed its atoms for up to about eight steps at Γ, and r²SCAN at one other k-point lined up the sheet and the film's middle by the potentials at their atoms. The insulator's edges are medians over 6 cells of the glass alone, which PET-MAD quenched and r²SCAN relaxed. They are from PBE0 with 1/ε∞ of exact exchange, in one snapshot of PET-MAD's zero-point and 300 K vibrations. The sheet is cut from the 2H crystal, as r²SCAN+rVV10 relaxes that. Its edges are the free sheet's in HSE06, each moved as spin–orbit coupling moves r²SCAN's. The code is our DFT code, but for the crystal, the spin–orbit shifts and the glass's ε∞, which are VASP's.", "check_against_measurements": {"summary": "This method failed its check, against 20 barriers for holes by photoemission on MoS₂ and WS₂ of one or more layers. A change of insulator was 1.31 eV off (root mean square), where 0.5 was allowed and predicting no change gives 1.28. The values were 1.0 eV off, and the worst, one each of TiO₂ and ZnO, 2.5 eV. Three changes of channel on silica were 0.95 eV off, against 0.57. Six conduction edges by internal photoemission were from 0.4 eV too low to 1.4 eV too high. These figures are from before hydrogen was tethered to the anions in the melt. The channel's gap, which the barrier for electrons subtracts, is unchecked, as are the density, the permittivity and the bonds.", "properties": {}}, "caveats": ["The barriers rest on the dipoles of the film's faces, which the potential and the assumed amount of hydrogen set, and the standard errors leave that out. The potential feels no long-range field, and nothing keeps a film unpolarised. So a stack's barriers are for the film's middle, between faces whose own can differ by 2 eV. An insulator that is grown on a sheet may meet it quite differently, and its screening of the sheet's gap isn't included.", "A stack has a gap if r²SCAN gives it over 0.3 eV at its one k-point. The others are averaged in, and the mean is unsound if they are the majority.", "By our own rule, a cell is partly crystallised if its cations' strongest Bragg peak is over half a perfect crystal's. Glassy ones have 0.15 to 0.4 of it, and some lie between.", "The hybrid's gaps of these glasses can miss those of real films by about 2 eV either way. Silica's is 9.9 eV against a measured 8.9 (Afanas'ev and Stesmans, 2000).", "The quick quench leaves defects in some films, such as molecules of water, or silicon with under four anions."], "this_stack": {"electron_barrier_ev": -0.13, "hole_barrier_ev": 3.777, "r2scan_gap_at_one_k_point_ev": 0.362}, "mean_of_all_stacks": {"electron_barrier_ev": 0.142, "hole_barrier_ev": 3.504, "percent_with_a_gap": 100.0}, "partly_crystallised": false, "strongest_bragg_peak_of_the_cations": 0.219, "closest_pair_across_without_hydrogen": {"atoms": "Te–O", "angstrom": 3.08}, "hydrogens_on_no_anion": 0, "oxygens_with_two_or_more_hydrogens": 3, "quench_ps": 14.7, "structure_from_learned_potential": {"lattice_angstrom": [[12.271, 0.0, 0.0], [-6.135, 10.627, 0.0], [0.0, 0.0, 24.248]], "sites_fractional": [["Mo", 0.1155, 0.6347, 0.0578], ["Te", 0.7824, 0.3012, 0.9829], ["Te", 0.7813, 0.3014, 0.1317], ["Mo", 0.2836, 0.9686, 0.0593], ["Te", 0.9494, 0.6352, 0.9832], ["Te", 0.9485, 0.6328, 0.1321], ["Mo", 0.1158, 0.1372, 0.0594], ["Te", 0.783, 0.8005, 0.9836], ["Te", 0.7812, 0.801, 0.1328], ["Mo", 0.2824, 0.4679, 0.0582], ["Te", 0.9497, 0.1343, 0.9835], ["Te", 0.9477, 0.1347, 0.1328], ["Mo", 0.4483, 0.7998, 0.0567], ["Te", 0.1139, 0.4657, 0.9848], ["Te", 0.1139, 0.4668, 0.1311], ["Mo", 0.4494, 0.3022, 0.058], ["Te", 0.1139, 0.9687, 0.9874], ["Te", 0.1157, 0.9681, 0.1328], ["Mo", 0.6171, 0.6344, 0.0577], ["Te", 0.2816, 0.302, 0.9844], ["Te", 0.2838, 0.3033, 0.133], ["Mo", 0.7834, 0.9677, 0.0576], ["Te", 0.4494, 0.6328, 0.9837], ["Te", 0.4503, 0.6347, 0.1309], ["Mo", 0.6154, 0.1357, 0.0569], ["Te", 0.282, 0.8031, 0.9843], ["Te", 0.2832, 0.7996, 0.1323], ["Mo", 0.7825, 0.468, 0.0571], ["Te", 0.4471, 0.1343, 0.9834], ["Te", 0.4509, 0.1361, 0.1322], ["Mo", 0.9472, 0.7995, 0.0591], ["Te", 0.6154, 0.4673, 0.9828], ["Te", 0.6171, 0.4682, 0.1319], ["Mo", 0.9469, 0.2991, 0.0579], ["Te", 0.6167, 0.9679, 0.9831], ["Te", 0.6137, 0.9672, 0.1294], ["O", 0.3909, 0.3672, 0.3849], ["Ti", 0.3352, 0.9472, 0.5391], ["O", 0.3533, 0.9319, 0.3926], ["Ti", 0.9993, 0.8072, 0.4925], ["Ti", 0.3285, 0.5862, 0.8242], ["Ti", 0.145, 0.3838, 0.559], ["O", 0.1044, 0.1634, 0.7921], ["Ti", 0.4465, 0.7556, 0.7283], ["O", 0.9572, 0.8389, 0.7038], ["Ti", 0.1079, 0.3648, 0.412], ["O", 0.7478, 0.1645, 0.7384], ["Ti", 0.8716, 0.2771, 0.4817], ["O", 0.9947, 0.9759, 0.4912], ["O", 0.5983, 0.9723, 0.3376], ["O", 0.1765, 0.892, 0.4972], ["O", 0.505, 0.1283, 0.7504], ["Ti", 0.1402, 0.6342, 0.7674], ["O", 0.3793, 0.7823, 0.3149], ["O", 0.0015, 0.6467, 0.7276], ["O", 0.8552, 0.7255, 0.4427], ["O", 0.5906, 0.919, 0.437], ["O", 0.6394, 0.9678, 0.6516], ["O", 0.5853, 0.8074, 0.2462], ["O", 0.2371, 0.9662, 0.8654], ["O", 0.1843, 0.2392, 0.5334], ["O", 0.3186, 0.7223, 0.787], ["O", 0.7524, 0.6168, 0.6949], ["Ti", 0.1432, 0.502, 0.2863], ["O", 0.2513, 0.1219, 0.4467], ["Ti", 0.7298, 0.0531, 0.5828], ["O", 0.5086, 0.253, 0.4491], ["O", 0.1577, 0.5486, 0.5342], ["O", 0.967, 0.6334, 0.4993], ["Ti", 0.922, 0.022, 0.8036], ["O", 0.0251, 0.2831, 0.7207], ["O", 0.2638, 0.6157, 0.8881], ["O", 0.6772, 0.4299, 0.3886], ["O", 0.204, 0.4625, 0.3507], ["Ti", 0.25, 0.2053, 0.3844], ["O", 0.4638, 0.0328, 0.4915], ["O", 0.095, 0.6108, 0.3081], ["Ti", 0.5259, 0.8103, 0.4944], ["Ga", 0.1689, 0.7311, 0.6483], ["Ti", 0.4007, 0.5426, 0.3843], ["O", 0.2377, 0.997, 0.7646], ["O", 0.4565, 0.0231, 0.601], ["Ti", 0.6759, 0.531, 0.7785], ["O", 0.8277, 0.9631, 0.7386], ["O", 0.6098, 0.5969, 0.5898], ["O", 0.8528, 0.0261, 0.5533], ["O", 0.7048, 0.8088, 0.5035], ["O", 0.1141, 0.2252, 0.3929], ["Ti", 0.4466, 0.8559, 0.3771], ["Ti", 0.0377, 0.1045, 0.56], ["Ti", 0.8432, 0.9611, 0.4736], ["O", 0.7272, 0.1513, 0.5226], ["Ga", 0.7266, 0.7309, 0.4024], ["O", 0.8979, 0.404, 0.6757], ["O", 0.4103, 0.694, 0.4115], ["Ga", 0.3159, 0.2172, 0.5097], ["O", 0.3657, 0.5789, 0.7364], ["Ga", 0.0124, 0.5546, 0.5548], ["O", 0.4926, 0.6691, 0.8405], ["Ga", 0.6469, 0.9677, 0.2662], ["Ti", 0.0759, 0.3031, 0.7934], ["O", 0.9353, 0.1873, 0.8245], ["O", 0.1987, 0.6271, 0.6947], ["Ti", 0.8176, 0.5436, 0.4559], ["O", 0.748, 0.1111, 0.2323], ["Ti", 0.2054, 0.0937, 0.8129], ["Ga", 0.8577, 0.2353, 0.2794], ["O", 0.0297, 0.2337, 0.5988], ["O", 0.3375, 0.109, 0.5534], ["Ga", 0.9646, 0.8682, 0.6307], ["O", 0.7853, 0.3228, 0.3106], ["O", 0.3302, 0.2417, 0.7631], ["Ti", 0.6561, 0.239, 0.7282], ["O", 0.9027, 0.382, 0.5552], ["O", 0.4627, 0.6376, 0.5119], ["O", 0.8568, 0.111, 0.4523], ["O", 0.7899, 0.3779, 0.4688], ["O", 0.4514, 0.5854, 0.3164], ["O", 0.5811, 0.8812, 0.7741], ["O", 0.365, 0.7928, 0.4964], ["Ti", 0.2307, 0.9641, 0.4073], ["O", 0.4118, 0.7046, 0.6462], ["O", 0.8038, 0.5692, 0.8278], ["O", 0.3138, 0.473, 0.5855], ["Ga", 0.0695, 0.6602, 0.3744], ["O", 0.6189, 0.5001, 0.2854], ["O", 0.9137, 0.7802, 0.5598], ["O", 0.7973, 0.8364, 0.6316], ["Ti", 0.3763, 0.3064, 0.6934], ["O", 0.1894, 0.8663, 0.6884], ["O", 0.5717, 0.9004, 0.5586], ["O", 0.0393, 0.3208, 0.4925], ["O", 0.4185, 0.8911, 0.6978], ["Ga", 0.4258, 0.6913, 0.2698], ["Ti", 0.597, 0.1894, 0.482], ["O", 0.0156, 0.3544, 0.2603], ["O", 0.532, 0.4355, 0.7104], ["O", 0.6202, 0.2397, 0.6536], ["Ti", 0.2651, 0.6253, 0.4719], ["O", 0.1114, 0.4864, 0.7956], ["O", 0.2869, 0.8087, 0.5915], ["O", 0.1571, 0.6258, 0.4265], ["O", 0.9463, 0.3493, 0.4055], ["Ti", 0.0795, 0.8428, 0.7537], ["O", 0.6708, 0.5136, 0.4863], ["O", 0.7171, 0.7076, 0.7842], ["Ti", 0.4576, 0.5096, 0.549], ["O", 0.0256, 0.9392, 0.8059], ["Ga", 0.3565, 0.0105, 0.7132], ["Ti", 0.4613, 0.8758, 0.6253], ["O", 0.4261, 0.386, 0.4983], ["O", 0.7842, 0.9017, 0.4025], ["O", 0.2627, 0.408, 0.827], ["Ga", 0.6471, 0.797, 0.8183], ["Ti", 0.7539, 0.7734, 0.7088], ["O", 0.4683, 0.3484, 0.6116], ["O", 0.0134, 0.6361, 0.6177], ["O", 0.2956, 0.202, 0.8679], ["O", 0.2337, 0.068, 0.349], ["O", 0.5684, 0.5911, 0.4111], ["O", 0.5426, 0.45, 0.8229], ["O", 0.2805, 0.3774, 0.6804], ["O", 0.8075, 0.1945, 0.6244], ["O", 0.6011, 0.7461, 0.704], ["O", 0.762, 0.4773, 0.6193], ["Ga", 0.7412, 0.7495, 0.5666], ["Ti", 0.9701, 0.3086, 0.6578], ["O", 0.8438, 0.1255, 0.3359], ["O", 0.0901, 0.8159, 0.3957], ["O", 0.9035, 0.5455, 0.3883], ["O", 0.7012, 0.1852, 0.4143], ["O", 0.3625, 0.1435, 0.6687], ["O", 0.7444, 0.7201, 0.3232], ["Ti", 0.5505, 0.4184, 0.4328], ["O", 0.2757, 0.5783, 0.2385], ["Ti", 0.7382, 0.0561, 0.3904], ["Ga", 0.7527, 0.3231, 0.5984], ["O", 0.608, 0.2628, 0.5509], ["Ti", 0.4707, 0.1928, 0.6079], ["O", 0.7928, 0.924, 0.8498], ["Ti", 0.866, 0.5321, 0.6878], ["Ti", 0.2861, 0.5303, 0.6664], ["O", 0.7364, 0.4205, 0.7423], ["Ga", 0.6245, 0.4901, 0.6436], ["O", 0.0787, 0.0248, 0.6075], ["Ga", 0.6977, 0.0019, 0.7247], ["O", 0.2598, 0.4696, 0.4506], ["Ti", 0.7978, 0.3637, 0.3797], ["O", 0.122, 0.758, 0.8068], ["Ga", 0.3748, 0.3469, 0.8258], ["O", 0.1204, 0.4467, 0.6289], ["H", 0.7092, 0.7639, 0.3029], ["H", 0.6962, 0.629, 0.3075], ["H", 0.6328, 0.4489, 0.312], ["H", 0.5366, 0.4892, 0.2937], ["H", 0.2445, 0.6823, 0.8844], ["H", 0.8382, 0.6502, 0.8451], ["H", 0.2034, 0.9545, 0.9023], ["H", 0.1981, 0.8815, 0.8477]]}, "structure_after_r2scan": {"lattice_angstrom": [[12.271, 0.0, 0.0], [-6.135, 10.627, 0.0], [0.0, 0.0, 24.248]], "sites_fractional": [["Mo", 0.0992, 0.6467, 0.0618], ["Te", 0.7654, 0.2981, 0.9839], ["Te", 0.7666, 0.301, 0.1393], ["Mo", 0.283, 0.9668, 0.063], ["Te", 0.9339, 0.6332, 0.9842], ["Te", 0.933, 0.6311, 0.1393], ["Mo", 0.1, 0.1493, 0.0625], ["Te", 0.767, 0.7985, 0.9847], ["Te", 0.7673, 0.7983, 0.14], ["Mo", 0.2796, 0.4652, 0.0622], ["Te", 0.9325, 0.1311, 0.9847], ["Te", 0.9335, 0.1321, 0.1395], ["Mo", 0.4177, 0.7829, 0.0619], ["Te", 0.0965, 0.4626, 0.9942], ["Te", 0.0964, 0.4637, 0.1288], ["Mo", 0.4168, 0.2837, 0.062], ["Te", 0.0995, 0.9667, 0.997], ["Te", 0.0999, 0.9663, 0.1307], ["Mo", 0.6026, 0.647, 0.062], ["Te", 0.2659, 0.301, 0.9849], ["Te", 0.2662, 0.3003, 0.1399], ["Mo", 0.782, 0.9647, 0.0625], ["Te", 0.4351, 0.6313, 0.9855], ["Te", 0.4351, 0.6307, 0.1374], ["Mo", 0.5994, 0.1496, 0.0622], ["Te", 0.2671, 0.8006, 0.9859], ["Te", 0.2662, 0.7976, 0.1397], ["Mo", 0.7825, 0.4658, 0.0611], ["Te", 0.4329, 0.1332, 0.9847], ["Te", 0.4333, 0.1338, 0.14], ["Mo", 0.9177, 0.783, 0.0625], ["Te", 0.5995, 0.4646, 0.9934], ["Te", 0.6008, 0.4646, 0.1294], ["Mo", 0.9147, 0.281, 0.062], ["Te", 0.6003, 0.9662, 0.9945], ["Te", 0.597, 0.9655, 0.1279], ["O", 0.3876, 0.3628, 0.3843], ["Ti", 0.3395, 0.9468, 0.5373], ["O", 0.3523, 0.9308, 0.3901], ["Ti", 0.0046, 0.8104, 0.4927], ["Ti", 0.3305, 0.5867, 0.8243], ["Ti", 0.1546, 0.3845, 0.5562], ["O", 0.1101, 0.1664, 0.7948], ["Ti", 0.4513, 0.7578, 0.7284], ["O", 0.9626, 0.8408, 0.7022], ["Ti", 0.1063, 0.3604, 0.4119], ["O", 0.7541, 0.167, 0.7361], ["Ti", 0.8758, 0.2777, 0.4819], ["O", 0.0013, 0.9776, 0.4895], ["O", 0.5964, 0.9693, 0.3333], ["O", 0.1823, 0.8943, 0.4952], ["O", 0.5111, 0.1316, 0.7511], ["Ti", 0.1463, 0.6379, 0.7681], ["O", 0.3754, 0.7756, 0.3121], ["O", 0.0077, 0.6483, 0.7265], ["O", 0.8594, 0.7275, 0.4469], ["O", 0.5867, 0.9135, 0.4331], ["O", 0.6454, 0.9709, 0.6503], ["O", 0.5778, 0.8, 0.2442], ["O", 0.2193, 0.9662, 0.8708], ["O", 0.197, 0.2401, 0.5298], ["O", 0.3241, 0.725, 0.7863], ["O", 0.7585, 0.6198, 0.6924], ["Ti", 0.1364, 0.495, 0.2871], ["O", 0.2516, 0.1194, 0.4441], ["Ti", 0.737, 0.0541, 0.5814], ["O", 0.4983, 0.2514, 0.4569], ["O", 0.1621, 0.5473, 0.5321], ["O", 0.9737, 0.635, 0.5018], ["Ti", 0.927, 0.0252, 0.8023], ["O", 0.0373, 0.286, 0.7178], ["O", 0.259, 0.6081, 0.886], ["O", 0.6565, 0.3999, 0.3825], ["O", 0.2032, 0.4593, 0.3514], ["Ti", 0.246, 0.2007, 0.3821], ["O", 0.4716, 0.0328, 0.4903], ["O", 0.0836, 0.6014, 0.3089], ["Ti", 0.5273, 0.8138, 0.4933], ["Ga", 0.1744, 0.7354, 0.6492], ["Ti", 0.3972, 0.5392, 0.3823], ["O", 0.2455, 0.9996, 0.7671], ["O", 0.4626, 0.0237, 0.599], ["Ti", 0.6817, 0.5347, 0.7756], ["O", 0.8336, 0.9655, 0.7364], ["O", 0.6181, 0.6, 0.5869], ["O", 0.8637, 0.0329, 0.5512], ["O", 0.7109, 0.8128, 0.5021], ["O", 0.1102, 0.2191, 0.3929], ["Ti", 0.4452, 0.8539, 0.3727], ["Ti", 0.051, 0.1085, 0.5568], ["Ti", 0.8495, 0.9649, 0.4719], ["O", 0.7307, 0.1496, 0.5211], ["Ga", 0.7287, 0.729, 0.4061], ["O", 0.905, 0.4058, 0.6728], ["O", 0.4052, 0.6896, 0.4081], ["Ga", 0.3357, 0.2217, 0.5046], ["O", 0.3714, 0.5817, 0.7346], ["Ga", 0.0211, 0.555, 0.5564], ["O", 0.4955, 0.6727, 0.8387], ["Ga", 0.6314, 0.9607, 0.2579], ["Ti", 0.0813, 0.3066, 0.792], ["O", 0.9362, 0.1883, 0.8192], ["O", 0.2053, 0.6312, 0.6947], ["Ti", 0.8272, 0.5441, 0.4597], ["O", 0.7421, 0.1094, 0.2317], ["Ti", 0.2115, 0.0976, 0.8142], ["Ga", 0.8563, 0.228, 0.2774], ["O", 0.0438, 0.2382, 0.5971], ["O", 0.3441, 0.1098, 0.552], ["Ga", 0.97, 0.8739, 0.63], ["O", 0.7909, 0.3205, 0.3106], ["O", 0.3356, 0.2454, 0.7614], ["Ti", 0.6621, 0.2417, 0.7284], ["O", 0.9087, 0.3827, 0.5543], ["O", 0.4655, 0.6425, 0.5086], ["O", 0.8536, 0.1088, 0.4498], ["O", 0.7884, 0.374, 0.469], ["O", 0.4465, 0.5791, 0.3145], ["O", 0.5874, 0.8835, 0.7731], ["O", 0.3655, 0.7936, 0.4951], ["Ti", 0.2285, 0.9615, 0.4047], ["O", 0.4154, 0.7065, 0.6444], ["O", 0.8138, 0.5705, 0.8218], ["O", 0.3226, 0.4758, 0.5833], ["Ga", 0.0607, 0.656, 0.3736], ["O", 0.6254, 0.5123, 0.285], ["O", 0.9198, 0.7837, 0.5603], ["O", 0.8028, 0.843, 0.6304], ["Ti", 0.3833, 0.3086, 0.6922], ["O", 0.1969, 0.8706, 0.6897], ["O", 0.5766, 0.9021, 0.5575], ["O", 0.0412, 0.3137, 0.4922], ["O", 0.4257, 0.8946, 0.6972], ["Ga", 0.4201, 0.6825, 0.2654], ["Ti", 0.6007, 0.1902, 0.4816], ["O", 0.0158, 0.3447, 0.2621], ["O", 0.5393, 0.4387, 0.7083], ["O", 0.6263, 0.2385, 0.6537], ["Ti", 0.265, 0.6269, 0.4687], ["O", 0.1144, 0.4864, 0.7932], ["O", 0.29, 0.8117, 0.5914], ["O", 0.1526, 0.6268, 0.426], ["O", 0.9463, 0.3489, 0.4076], ["Ti", 0.0842, 0.8468, 0.7545], ["O", 0.6739, 0.512, 0.4812], ["O", 0.719, 0.7096, 0.782], ["Ti", 0.4656, 0.5172, 0.546], ["O", 0.0286, 0.94, 0.8025], ["Ga", 0.3624, 0.0132, 0.7149], ["Ti", 0.4676, 0.8796, 0.6246], ["O", 0.4303, 0.3954, 0.4956], ["O", 0.7851, 0.9004, 0.4015], ["O", 0.2677, 0.4098, 0.8234], ["Ga", 0.6515, 0.7989, 0.819], ["Ti", 0.759, 0.7771, 0.7077], ["O", 0.4769, 0.3487, 0.6101], ["O", 0.0196, 0.6378, 0.6182], ["O", 0.3074, 0.2083, 0.8662], ["O", 0.2287, 0.0632, 0.3468], ["O", 0.5689, 0.5883, 0.4091], ["O", 0.5496, 0.4564, 0.8202], ["O", 0.2901, 0.3817, 0.6778], ["O", 0.8178, 0.1956, 0.6222], ["O", 0.6064, 0.7507, 0.7014], ["O", 0.7678, 0.4779, 0.6176], ["Ga", 0.7486, 0.7555, 0.5656], ["Ti", 0.9802, 0.3125, 0.6556], ["O", 0.845, 0.1224, 0.3356], ["O", 0.0859, 0.8127, 0.396], ["O", 0.8925, 0.5426, 0.39], ["O", 0.696, 0.1815, 0.4127], ["O", 0.3701, 0.144, 0.6684], ["O", 0.7713, 0.715, 0.3306], ["Ti", 0.5498, 0.4161, 0.4289], ["O", 0.2648, 0.5687, 0.2396], ["Ti", 0.7347, 0.0492, 0.3872], ["Ga", 0.7601, 0.3238, 0.5995], ["O", 0.6161, 0.2611, 0.5515], ["Ti", 0.4763, 0.1927, 0.6073], ["O", 0.7986, 0.9268, 0.8475], ["Ti", 0.8731, 0.5355, 0.6865], ["Ti", 0.2927, 0.5346, 0.6652], ["O", 0.7433, 0.4235, 0.7389], ["Ga", 0.6312, 0.4925, 0.6411], ["O", 0.0884, 0.0269, 0.605], ["Ga", 0.7035, 0.004, 0.7236], ["O", 0.2575, 0.4684, 0.4507], ["Ti", 0.7874, 0.355, 0.3788], ["O", 0.1255, 0.7608, 0.8063], ["Ga", 0.3822, 0.352, 0.8241], ["O", 0.1284, 0.4513, 0.6263], ["H", 0.7776, 0.7823, 0.3075], ["H", 0.712, 0.6293, 0.31], ["H", 0.625, 0.4505, 0.3104], ["H", 0.5467, 0.5124, 0.2913], ["H", 0.2775, 0.6923, 0.8956], ["H", 0.8285, 0.6273, 0.8521], ["H", 0.1755, 0.9555, 0.9058], ["H", 0.1865, 0.8819, 0.8541]]}, "definitions": "The barrier for holes is the channel's valence edge less the insulator's, and that for electrons is the insulator's conduction edge less the channel's. By our own rule, the glass's valence edge passes over one filled level for every 20 anions, which in oxides usually puts it 0.2 to 0.7 eV under the highest, and with nitrogen can put it further. Its conduction edge passes over up to as many empty levels that are spread over fewer than ten atoms.", "run_times": ["r²SCAN and HSE06 on the channel in our DFT code, 2 runs (3 to 12 atoms): 17 to 235 s each on 16 vCPUs (AMD EPYC, Intel Xeon).", "melt, quench and vibrations of the glass with PET-MAD, 6 runs (114 atoms): 1,503 to 3,183 s each on 4 vCPUs (AMD EPYC, Intel Xeon).", "r²SCAN relaxation of the glass in our DFT code, 6 runs (114 atoms): 190 to 636 s each on 16 vCPUs (AMD EPYC).", "levels of the glass in our DFT code, once with HSE06 and twice with dielectric-dependent PBE0, 6 runs (114 atoms): 344 to 808 s each on 16 vCPUs (AMD EPYC).", "melt and quench of the film with PET-MAD, 16 runs (163 atoms): 2,691 to 2,985 s each on 4 vCPUs (AMD EPYC).", "relaxation of the sheet on the film with PET-MAD and D3, 16 runs (199 atoms): 531 to 1,310 s each on 4 vCPUs (AMD EPYC, Intel Xeon).", "r²SCAN+rVV10 relaxation of the stack in our DFT code, 16 runs (199 atoms): 141 to 781 s each on 16 vCPUs (AMD EPYC, Intel Xeon)."]}